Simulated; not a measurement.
{"film": "Mo5Si3", "face": "Mo₅Si₃(110)", "precursor": "Mo(PF3)6", "co_reactants": ["Si3H8"], "about": "A calculated cycle of thermal atomic layer deposition (ALD), in growth on one face of the film itself, so it says nothing of nucleation on another material. Its values are calculated, and use a measurement only where they say so. The precursor and the process may never have been tried, and volatility wasn't calculated. * marks an adsorbed species, (g) a gas and (s) a solid. Formulas show which atoms are joined, and no multiple bonds.", "caveat": "In rev-vdW-DF2's tests of this slab with Cl, CO and an adatom, a finer k-mesh than the energies' moved an energy of adsorption by up to 0.01 eV (0.7%), a wider cell (where the site was the same) by 0.010 eV (0.5%), and more held layers by 0.11 eV (5.8%), where the percentages are of those energies' mean size.", "conditions": "Mo(PF3)6 at 10 Pa for 2 s, then Si3H8 at 100 Pa for 10 s, each followed by 5 s in vacuum.", "method": {"slab": "The slab was cut from the crystal at rev-vdW-DF2's lattice (a = 9.661, c = 4.905 Å), and is 6.8 Å thick, with its lowest 39% of atoms held and Si outermost. In rev-vdW-DF2 it had the lowest surface energy of 18 endings of 3 low-index faces that aren't polar, each in its smallest cell, at chemical potentials midway between those of the film's equilibria with its two neighbouring solids.", "dft": "Plane-wave PAW DFT in our DFT code. Each adsorbed fragment and each step was calculated alone on a slab about 11 to 14 Å wide. Learned potentials proposed poses and paths, and rev-vdW-DF2 gave the structures and the adsorbates' harmonic vibrations. r²SCAN+rVV10, optB88-vdW and RPBE are single points on those. optB88-vdW is close kin to rev-vdW-DF2, so their agreement shows little. RPBE has no dispersion, and can leave a molecule unbound on those structures, which acts as a false barrier to its landing, so its kinetics means little for bulky precursors.", "network": "The steps were listed by rule: the loss of each ligand, the scissions of small fragments, chosen transfers of H and of ligands, and the ways to volatile products. A step outside that list may be faster. A metal complex or silane that any of our cycles doses is taken only in the pose in which it lands, even where a step makes it on the face. Some have a form that is lower by 0.2 to about 2 eV, so such a step can be far too slow.", "rates": "Harmonic transition-state theory, on the adsorbates' own modes less a saddle's lowest, with those under 50 cm⁻¹ raised to that, and ideal gases with their full entropy. There's no tunnelling, and equivalent paths count once. Diffusion and a molecule's landing in its adsorbed state are assumed to have no barrier. An atom joins or leaves a solid, with no barrier, as a bare adatom. On a flat face a lone one usually lies well above the solid, so the last ligand may leave more easily at a real step or island. A metal atom can also do so with one of the face's O, as at a kink, and in a further run with one halogen. Either can give etching, which may or may not be real. Where DFT's layers of a compound film's own elements, or of Al or Zn, gather into islands, atoms also pass straight between those and the solids, which can speed etching as well as growth, though a step's values are a lone adatom's. Other atoms first have to leave theirs.", "simulation": "Our own mean-field rate equations, with 15 sites a nm² and nothing fitted to measurements, ran from the clean face for up to 100 cycles. Residues can go on building up for thousands, so even a growth that isn't marked as still changing may later fall, or stop. By-products never return, one with a metal, Si or B but no C or H leaves no faster than its vapour pressure in that functional allows (where it isn't also a reactant, and the calculated solids and 100 Pa of O2 can make it up; RPBE's is often many powers of ten above the others', and can give false etching), and the face keeps its structure. In a cycle, residues stay on top and block the face, and a solid that their chemical potentials favour is only noted. The precursor was also run by itself, on the steps that all its cycles on this face share, and once more with its metal's carbides, nitrides, oxides and phosphides free to grow and one atomic layer of the film within reach. Any carbon of its own can also become graphite, with no barrier, in a third such run, and in no other. In those three its own O, and its N except on a nitride, are crowded as its other fragments are. No other solid has a surface of its own, so the model can miss the growth of an oxide that ends a real window. The cycles ended sooner only where they repeated exactly, or were very slow to integrate. Any others are marked as still changing if their deposit varied by over 5% plus 0.005 atoms a nm² in the last 30, unless they swing. A swing's mean can depend on the time steps. The metal and each calculated compound of the film's two elements can grow, with no barrier to nucleation or to mixing, though a bare metal atom reaches a compound only through its pure solid, and one atomic layer of the earlier film can react in each cycle, or in the whole of a reactant's run by itself. Many windows rest on that depth. Si or B that nothing takes up stays adsorbed, so its dose limits itself by assumption. Bare foreign adatoms that are under 1e-20 a site name no solid, unless the face also holds islands of them, or bare carbon chains.", "crowding": "A fragment's binding weakens as in DFT's layers of it, or of one with the same two or more atoms other than H, and steeply beyond the densest, which a small cell can make too sharp for a large ligand. Any other, and NH3, is raised by the layer's spreading pressure times its van der Waals footprint, and if it's volatile by at most its binding. Any attraction in DFT's layers is left out, unless single atoms gather into islands. A gas with a calculated vapour pressure counts as volatile above 1e-4 Pa, a sharp switch that can itself start or stop the growth. Only this cycle's own layers lend their curves, so another cycle on this face may crowd the same fragment differently. A molecule that may lie on top of the layer takes almost no room, so one that evaporates slowly can pile up past a layer. A metal complex's saddle is raised as its reactants are, and any other by the mean of its two sides. There are no hydrogen bonds between unlike species, so NH3 and H2O are hindered too much. In 5678 of our rev-vdW-DF2 calculations of a fragment or a saddle in a layer of another, made after this rule was chosen, the mean rise was 0.52 eV, and 0.80 eV by this rule, whose mean error was 0.50 eV (77% of the rises' mean size). 40% of those layers were of O, CO, Cl or F, and 75% on pure metals. A full layer can jam, since a step's products need their whole size in it, which can give a false lack of growth. Growth can be very sensitive to those sizes: making one residue 7% smaller cut one cycle's a hundredfold, and giving fragments that differ only in H their own sizes, in place of one, moved some onsets by over 200 K, in several functionals alike. The model also assumes that H crowds only H, that bare metal atoms crowd only each other, that a co-reactant's own O, N, halogen, Si, B, Al or Zn species crowd only each other (but for O beside a halide or oxide precursor), and that all the rest crowd each other. In DFT's layers those groups do crowd each other. The assumption stands in for a real layer's defects and for reactions on top of it, so the groups' amounts can add up to more than a real face holds. One further run has a single group."}, "checks_against_measurements": ["This model missed our pass mark against published processes (70% of each outcome right, and temperatures within 50 K, better than guessing their median and 75% in order). So did an earlier version, whose cases guided its changes. It ran at its own doses, on flat faces, and is fitted to no case, but wasn't built blind to any. Growth counted, self-limited or not, at any temperature that the paper tried, unless one foreign solid stayed favoured. The figures are rev-vdW-DF2's. Its new cases are too few for a pass. Of 6 processes that grew the metal, it grew it in 3, but all of those are just old cases with one more dose. In 6 that grew an oxide or a nitride, it grew no metal, but nothing else either. For 7 precursors, its temperatures of decomposition were a mean 219 K from the published ones (42% of the absolute temperature; +162 K with its sign), or 120 K (23%; +40 K) if their carbon can become graphite, against 85 K for guessing their median. Many of the published ones are only upper bounds, and one is disputed. On the old cases, which are no test of the changes, it grew the metal in 19 of the 24 that did (RPBE in 4, and rev-vdW-DF2 in 2 if every adsorbate crowds every other), and wrongly in 3 of the 11 that didn't. It was off by 78 K (16%; +58 K) in 18 lowest reported temperatures of growth, against 47 K for guessing, and by 267 K (50%; +255 K) in 8 of decomposition, or 126 K (24%; +37 K) with graphite, against 86 K. Temperatures outside 50 to 650 °C count as those ends, and without graphite 9 of the 15 precursors didn't decompose below 650 °C. Most of the processes that grew the metal burn the ligands of Ru, Rh or Ir, and none confirms the model's growth from a chloride, or of a silicide or an aluminide.", "The model also missed our pass mark on published processes for Co, Cu, Ni, Pt, W and four nitrides, with no silicide or aluminide among them. They were listed beforehand, but the model was then changed after runs on closely related cycles, and a few weren't calculated. In rev-vdW-DF2 it grew the metal in 13 of 15 that did (7 if every adsorbate crowds every other, and 4 in RPBE), though two of those were only a Cu precursor's own decomposition. The count stayed at 13 until more of nitrogen's steps were added, which made it 14, but that came after these results had been seen, so the gain is no test. It grew the metal in just 2 of 12 more that had been set aside as poorer tests. It grew a conducting nitride in 2 of 10 that did, and only from 450 °C. Of 28 that gave an oxide, another nitride or nothing, it wrongly grew the conductor in 11 (4 with that crowding), and nothing in 14. With O₂ or O₃ as the only co-reactant, all 12 processes of Co, Cu, Ni and W really gave oxides, but it gave the metal in 7. It was off by a mean 122 K (23% of the absolute temperature; +89 K with its sign) in 11 lowest reported temperatures of growth, most of all on the nitrides, against 79 K for guessing their median. In 11 temperatures of decomposition, many only bounds and none on Cu or Ni, it was off by 264 K (51%; +264 K), or 135 K (26%; +84 K) with graphite, against 66 K. Those figures count as 650 °C the 2 that didn't grow below that, and the 7 that didn't decompose (1 with graphite).", "Against the tabulated enthalpies of 26 whole reactions of 12 precursors (halides, carbonyls and RuO₄), for each molecule of precursor, the mean absolute error was 1.57 eV (47% of the mean size) in rev-vdW-DF2, 1.59 (47%) in r²SCAN+rVV10, 1.94 (57%) in optB88-vdW and 1.76 (52%) in RPBE. Every one was too far uphill in every method, so the methods' spread doesn't show this error. VASP repeated three of them in all but RPBE, and was a further 0.05 to 0.36 eV uphill (2% to 13% of the error). In rev-vdW-DF2, 93 differences between them of over 0.3 eV (5.1 on average) were 15% off, and 95% had the right sign. So rev-vdW-DF2 missed our pass mark (0.5 eV and 15%). For 3 that burn two precursors' ligands, the mean absolute error was 5.53 eV (8.9% of the mean size) in rev-vdW-DF2, 4.46 (7.1%) in r²SCAN+rVV10, 5.67 (9.1%) in optB88-vdW and 4.88 (7.8%) in RPBE. So rev-vdW-DF2 missed our pass mark (the same).", "Against 15 barriers of small molecules on Ru, Rh, Ir and NiAl, derived from measurements (three are those of functionals that match molecular beams, one of them RPBE), the mean absolute error was 0.41 eV (46% of the mean size) in rev-vdW-DF2, 0.50 (55%) in r²SCAN+rVV10, 0.35 (39%) in optB88-vdW and 0.16 (18%) in RPBE. On average rev-vdW-DF2 put the 7 from the gas 0.56 eV (77%) too low, the 5 splittings on the surface 0.29 eV (31%) too low and the 3 recombinations 0.28 eV (22%) too high. In rev-vdW-DF2, 29 differences between them of over 0.2 eV (0.87 on average) were 58% off, and 86% had the right sign. So rev-vdW-DF2 missed our pass mark (0.2 eV and 25%, with differences under 50% off and 85% right in sign). RPBE met it. Trends between faces are barely tested. No measured case had a halogen, a precursor or a large ligand, or was on Mo or a silicide.", "Against 9 binding energies of H, O and small molecules on Ru, Rh and Ir, derived from measurements, the mean absolute error was 0.33 eV (29% of the mean size) in rev-vdW-DF2, 0.49 (43%) in r²SCAN+rVV10, 0.33 (29%) in optB88-vdW and 0.29 (25%) in RPBE. In rev-vdW-DF2, all of them were too strong. RPBE's error is mostly that of NH₃ and two alkanes, which it binds too weakly or not at all. In rev-vdW-DF2, 7 differences between them of over 0.2 eV (0.61 on average) were 25% off, and 100% had the right sign. So rev-vdW-DF2 missed our pass mark (0.2 eV and 25%, with differences under 50% off and 85% right in sign). Trends between faces are barely tested. No measured case had a halogen, a precursor or a large ligand, or was on Mo or a compound."], "this_network": {"fragments": 41, "steps": {"with a saddle": 40, "with no saddle on their lowest proposed path": 2, "with an estimated top": 2, "dropped, since a fragment of theirs falls apart by itself": 1, "left out for want of a value": 1}, "layers": 9, "left_out": ["Mo(PF3)3* → Mo(PF3)2* + PF3*"]}, "how_steps_are_given": "Each functional's list is the reaction energy and the barrier (electronic, in eV), and log10 of the rate constant per second at 200, 300 and 400 °C. All are for the bare face, and count from reactants that lie apart, so crowding changes them. A rate is the constant times each reactant's coverage, and a landing's is for one site at its dose's pressure. The bonds and the prefactor are rev-vdW-DF2's, and the prefactor goes with the electronic barrier at 300 °C. The lists of fastest steps rank only scissions, chosen transfers and desorption, and not additions or most other reverse steps, which may be faster.", "cycle": {"no_result": "The steps that have a value don't close into a cycle that gives only the film and gases."}, "competing_reactions": {"fastest_steps_of_each_reactant_and_ligand": {"Mo(PF3)6*": [{"step": "Mo(PF3)6* → Mo(PF3)6(g)", "rev-vdW-DF2": [0.48, 0.48, 13.0, 13.1, 13.1], "r²SCAN+rVV10": [0.59, 0.59, 12.0, 12.9, 13.1], "optB88-vdW": [0.69, 0.69, 11.0, 12.0, 12.8], "RPBE": [-0.26, 0.0, 13.0, 13.1, 13.1], "log10_prefactor": 17.3}, {"step": "Mo(PF3)6* → Mo(PF3)5* + PF3*", "rev-vdW-DF2": [-0.85, 1.34, -0.8, 1.7, 3.4], "r²SCAN+rVV10": [-1.07, 1.42, -1.6, 1.0, 2.9], "optB88-vdW": [-0.8, 1.23, 0.4, 2.7, 4.3], "RPBE": [0.47, 1.61, -3.6, -0.6, 1.4], "bonds_at_the_saddle": "Mo–P 3.77 Å", "log10_prefactor": 13.5}], "PF3*": [{"step": "PF3* → PF3(g)", "rev-vdW-DF2": [1.23, 1.23, 4.4, 6.5, 7.9], "r²SCAN+rVV10": [1.5, 1.5, 1.5, 4.1, 5.9], "optB88-vdW": [1.23, 1.23, 4.4, 6.4, 7.9], "RPBE": [0.61, 0.61, 11.0, 12.0, 12.6], "log10_prefactor": 17.3}, {"step": "PF3* → PF2* + F*", "rev-vdW-DF2": [-1.05, 0.84, 3.8, 5.3, 6.4], "r²SCAN+rVV10": [-1.02, 0.93, 2.8, 4.5, 5.7], "optB88-vdW": [-1.05, 0.88, 3.4, 5.0, 6.1], "RPBE": [-1.06, 0.87, 3.5, 5.0, 6.2], "bonds_at_the_saddle": "P–F 1.93 Å", "log10_prefactor": 12.7}]}, "by_thermodynamics": {"about": "Each reactant's most favourable overall reaction by itself or with the film, whatever its rate, among the calculated solids and this network's gases, by rev-vdW-DF2's free energy at 300 °C.", "Mo(PF3)6": {"reaction": "17/8 Mo5Si3(s) + Mo(PF3)6(g) → 15/8 Mo3Si(s) + 6 MoP(s) + 9/2 SiF4(g)", "electronic energy, and free energy at 200, 300 and 400 °C with each gas at 1 bar, in eV": {"rev-vdW-DF2": [-16.1, -18.45, -18.89, -19.32], "r²SCAN+rVV10": [-16.38, -18.72, -19.16, -19.6], "optB88-vdW": [-16.5, -18.85, -19.29, -19.72], "RPBE": [-15.41, -17.76, -18.2, -18.63]}, "agreement": "The functionals agree on the sign at 300 °C, where they differ by up to 1.09 eV, or 6% of its mean size."}, "Si3H8": {"reaction": "3/7 Mo5Si3(s) + Si3H8(g) → 15/7 MoSi2(s) + 4 H2(g)", "electronic energy, and free energy at 200, 300 and 400 °C with each gas at 1 bar, in eV": {"rev-vdW-DF2": [-2.48, -3.83, -4.08, -4.33], "r²SCAN+rVV10": [-2.49, -3.85, -4.09, -4.35], "optB88-vdW": [-1.86, -3.22, -3.46, -3.72], "RPBE": [-1.88, -3.23, -3.48, -3.73]}, "agreement": "The functionals agree on the sign at 300 °C, where they differ by up to 0.63 eV, or 17% of its mean size."}}, "decomposition_in_the_gas": {"method": "Single points in Gaussian bases in our DFT code, on PBE0-D3(BJ) structures, for the single steps that a search with the learned potential OrbMol-v2 found likeliest. Saddles have transition-state theory's rates, and bonds that break without one a ceiling, from rejoining at every collision. The rates are for 10 Pa of the vapour in 100 Pa of N2, and are forward ones alone, so less is lost where the products rejoin. Surfaces, chains and routes of several steps aren't counted, and can be far faster. Against 5 measured rates of silanes' and aluminium alkyls' eliminations at high pressure, the rates were off by a mean factor of 18.1 in ωB97M-V, 19.8 in PBE0-D3(BJ) and 86.0 in r²SCAN-D4. As free-energy barriers, in ωB97M-V, 8 differences between them of over 0.2 eV (0.68 on average) were 29% off, and 100% had the right sign. So ωB97M-V missed our pass mark (tenfold, with differences under 50% off and 85% right in sign). No transition metal's rate was checked, nor the slowing at low pressure. These rates aren't in the simulation.", "Mo(PF3)6": {"fastest_at_400_°C": "Mo(PF3)6 → Mo(PF3)5 + PF3", "log10 of a ceiling on the calculated channels' forward rate per second at 200, 300 and 400 °C": {"ωB97M-V": [0.9, 4.5, 6.5], "PBE0-D3(BJ)": [0.1, 3.7, 6.2], "r²SCAN-D4": [0.7, 4.3, 6.5], "ωB97M(2)": [-0.1, 3.6, 6.1]}}, "Si3H8": {"fastest_at_400_°C": "Si3H8 → SiH3SiH + SiH4", "log10 of a ceiling on the calculated channels' forward rate per second at 200, 300 and 400 °C": {"ωB97M-V": [-6.4, -2.3, 0.6], "PBE0-D3(BJ)": [-8.8, -4.2, -1.2], "r²SCAN-D4": [-8.9, -4.2, -1.1], "ωB97M(2)": [-6.9, -2.7, 0.2], "CCSD(T)": [-7.0, -2.7, 0.2]}}}}, "simulated_growth": {"no_result": "Whether it grows is unknown, since a step or a species that a cycle may need has no value."}}